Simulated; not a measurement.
{"formula": "C7H13NO2", "space_group": "P-1", "property": "refractive index and optical absorption", "method": {"name": "r²SCAN+rVV10 by independent particles, moved to HSE06's gap, without excitons, local fields, phonons or spin–orbit coupling", "program": "dft", "known_error": "In our tests on three crystals of molecules or rare-gas atoms the refractive index was 6 to 9% too high, partly because their relaxed cells are denser than the measured ones."}, "notes": ["The onsets rest on HSE06's gap, which is too narrow in such crystals, and leave out excitons, which lower a real edge and so take back much of that error, or reverse it. In our two tests, that gap lay 0.3 and 0.4 eV above the measured edge of absorption.", "Coordinates of k are in the reciprocal axes of the conventional cell.", "The remaining notes are on the crystal's structure and ground state.", "In a crystal of molecules, the gap in r²SCAN+rVV10 was typically 35 to 45% narrower than by G₀W₀ in our tests."], "structure": {"cell": {"a": 4.99, "b": 6.339, "c": 12.14, "alpha": 95.96, "beta": 102.92, "gamma": 111.12}, "sites": [["C", "2i", -0.0035, 0.3398, 0.2835], ["C", "2i", 0.0836, 0.7763, 0.8437], ["C", "2i", 0.1654, 0.6004, 0.2951], ["C", "2i", 0.1744, 0.244, 0.3693], ["C", "2i", 0.1829, 0.2838, 0.106], ["C", "2i", 0.3555, 0.5445, 0.1256], ["C", "2i", 0.4427, 0.6563, 0.2525], ["H", "2i", 0.0142, 0.6655, 0.2434], ["H", "2i", 0.0918, 0.6898, 0.4572], ["H", "2i", 0.1923, 0.9635, 0.8531], ["H", "2i", 0.1036, 0.2079, 0.0136], ["H", "2i", 0.211, 0.6884, 0.6923], ["H", "2i", 0.2502, 0.722, 0.8937], ["H", "2i", 0.2173, 0.6214, 0.0751], ["H", "2i", 0.3067, 0.9062, 0.4058], ["H", "2i", 0.3307, 0.205, 0.1467], ["H", "2i", 0.4477, 0.7195, 0.4633], ["H", "2i", 0.4061, 0.4081, 0.6953], ["H", "2i", 0.4445, 0.416, 0.9047], ["H", "2i", 0.4411, 0.1561, 0.7335], ["O", "2i", 0.1907, 0.2986, 0.4747], ["O", "2i", 0.2982, 0.1211, 0.3332], ["N", "2i", 0.2578, 0.7348, 0.4151]], "relaxed_in": "r²SCAN+rVV10", "starting_structure": "a measured one from the Crystallography Open Database"}, "values": {"refractive_index_at_long_wavelengths": 1.61, "electronic_permittivity": 2.61, "refractive_index_at_589_nm": 1.63, "refractive_index_at_589_nm_by_polarisation": {"at 54° from a": 1.58, "at 44° from c": 1.63, "at 47° from c": 1.67}, "birefringence_at_long_wavelengths": 0.089, "birefringence_at_589_nm": 0.095, "abbe_number": 68, "onset_of_direct_absorption_at_1_per_μm_eV": 6.89, "onset_above_band_gap_eV": 0.23, "onset_of_direct_absorption_at_10_per_μm_eV": 7.7, "direct_absorption_at_589_nm_per_μm": 0, "efficiency_of_an_ideal_solar_cell_0.5_μm_thick_by_direct_absorption_percent": 0.0}, "ground_state": {"method": "r²SCAN+rVV10", "program": "dft", "energy_above_hull_meV_per_atom": 72, "magnetic_order": "none"}, "notes_on_the_results": {"notes": ["Every transition is moved up by 1.28 eV, which makes the least direct gap 6.67 eV, as in HSE06. That is also its band gap, to within 0.02 eV.", "The transition across r²SCAN+rVV10's least direct gap, at the zone-boundary point k = (0.5, 0, 0), is forbidden or nearly so: its Kane energy 2|p|²/m is under 0.01 eV. The first transition at that point whose mean Kane energy is 1 eV or more lies 1.07 eV higher.", "Some polarisation reaches 1 per μm at 6.78 eV, and at 7.05 eV all of them do, a spread of 0.27 eV. The first polarisation lies at 26° from b and the last at 43° from a, 75° apart.", "Up to 14 eV, the mean ε₂, smoothed by 0.1 eV, has a peak of 2.2 at 7.8 eV.", "The remaining notes are on the crystal's structure and ground state.", "Its volume ends 8% smaller than in the measured structure from which it began. The calculation leaves out thermal and zero-point expansion."]}, "run_times": {"this_property": ["HSE06 single point with band energies (46 atoms, 18 k-points, bands at 6 k-points): 14 s on 16 vCPUs (AMD EPYC).", "r²SCAN+rVV10 single point with independent-particle optics (46 atoms, 60 k-points, 30-point k-mesh for the optics, 153 bands, k·p interpolation between the k-points): 29 s on 16 vCPUs (AMD EPYC).", "r²SCAN+rVV10 single point with independent-particle optics (46 atoms, 60 k-points, 1 k-point for the optics, 68 empty bands): 11 s on 16 vCPUs (AMD EPYC).", "Together these used 14 vCPU-minutes."]}}